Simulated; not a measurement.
{"formula": "Sc5FeCu4", "space_group": "P4/mmm", "property": "electric field gradients and quadrupole couplings", "method": {"name": "r²SCAN", "program": "dft", "known_error": "In our tests on 74 crystals, none a known magnet or with a U, 83 quadrupole couplings lay typically 10% from the measured ones, but small ones can be far off, and in four salts with nearly degenerate d orbitals Fe's Mössbauer splittings were mostly 1.6 to 3 times too large."}, "notes": ["The gradients are for atoms at rest. Vzz is the tensor's principal value of largest size. A coupling is the size of eQVzz/h, for the isotope's tabulated quadrupole moment Q (Stone, IAEA, INDC(NDS)-0833, 2021). A site's number counts its element's sites in the structure's order.", "The gradients are those of the magnetic state, whose order, uneven filling of the orbitals or slight distortion can give a site a gradient or an asymmetry that the structure's symmetry forbids. Where it makes a site's atoms differ, the largest is given. An NQR line leaves out the hyperfine field of that order, which would split it.", "The remaining notes are on the crystal's structure and ground state.", "r²SCAN puts the magnetic metals Cr, Fe and Co too low in energy beside many of their compounds, so one that has been made can seem unstable, most of all where that element is among its competing phases.", "r²SCAN can give a metal moments that are too large, or that the real one lacks, and can choose the wrong order."], "caution": "Some of these results are doubtful; see the notes after them.", "values": {"sites": {"Sc1": {"Vzz_1e21_V_per_m2": -0.12, "asymmetry": 0.0, "isotope": "45Sc", "quadrupole_coupling_size_MHz": 0.613, "highest_NQR_line_MHz": 0.131}, "Sc2": {"Vzz_1e21_V_per_m2": -0.12, "asymmetry": 0.0, "isotope": "45Sc", "quadrupole_coupling_size_MHz": 0.663, "highest_NQR_line_MHz": 0.142}, "Sc3": {"Vzz_1e21_V_per_m2": -0.03}, "Fe": {"Vzz_1e21_V_per_m2": -3.33, "asymmetry": 0.0}, "Cu1": {"Vzz_1e21_V_per_m2": -0.06, "asymmetry": 0.0, "Vzz_axis": "along c", "isotope": "63Cu", "quadrupole_coupling_size_MHz": 0.338, "highest_NQR_line_MHz": 0.169}, "Cu2": {"Vzz_1e21_V_per_m2": -1.02, "asymmetry": 0.0, "Vzz_axis": "along c", "isotope": "63Cu", "quadrupole_coupling_size_MHz": 5.44, "highest_NQR_line_MHz": 2.72}}}, "structure": {"cell": {"a": 3.218, "c": 16.346}, "sites": [["Sc", "1a", 0, 0, 0], ["Sc", "2g", 0, 0, 0.1993], ["Sc", "2g", 0, 0, 0.401], ["Fe", "1d", 0.5, 0.5, 0.5], ["Cu", "2h", 0.5, 0.5, 0.0996], ["Cu", "2h", 0.5, 0.5, 0.2986]], "relaxed_in": "r²SCAN", "starting_structure": "a calculated one from the Alexandria database"}, "ground_state": {"method": "r²SCAN", "program": "dft", "energy_above_hull_meV_per_atom": 49, "magnetic_order": "ferromagnetic", "kind_of_order_is_decided_in_this_method": false}, "notes_on_the_results": {"notes": ["At Cu1, a coarser mesh of k-points changes the gradient by 54%.", "By Löwdin's projections, Cu1's d orbitals hold 9.68 electrons, and dxy + dx²−y² − (dxz + dyz)/2 − dz² is 0.00, with z along the axis of Vzz; Cu2's d orbitals hold 9.69 electrons, and dxy + dx²−y² − (dxz + dyz)/2 − dz² is 0.00, with z along the axis of Vzz. These counts move charge from anions to cations, so they compare only between sites with like neighbours, and to about 0.03 electron. A positive imbalance makes Vzz more positive, but uneven p orbitals, which aren't counted, often outweigh it.", "At Sc1, Sc2, Sc3 and Fe, a coarser mesh of k-points may change the gradient by up to a quarter, or by 0.04 × 10²¹ V/m² where it is small.", "At Sc3 the asymmetry comes out as 0.00, and 45Sc's coupling and highest NQR line as 0.159 and 0.034 MHz. Only Vzz is given as a value, and it shows only that the gradient is near zero, since in a metal so small a one may be mostly the k-mesh's noise.", "The remaining notes are on the crystal's structure and ground state.", "The magnetic order is undecided, since the lowest states are too close to rank with confidence."]}, "run_times": {"this_property": ["r²SCAN single point with electric field gradients, 2 runs (10 atoms, spin-polarised): 63 s (1,176 k-points) and 99 s (2,352 k-points) on 16 vCPUs (AMD EPYC).", "r²SCAN single point (10 atoms, 484 k-points, spin-polarised): 89 s on 4 vCPUs (AMD EPYC).", "Together these used 49 vCPU-minutes."]}}